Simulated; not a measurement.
{"formula": "Ca(H2SO4)2(HSO4)2", "space_group": "P-1", "property": "orbital make-up of the electronic states", "method": {"name": "r²SCAN+rVV10, with Löwdin's projections of the states", "program": "our DFT code", "known_error": "In our tests on 61 crystals, our DFT code and VASP agreed within 0.05 eV on a centre and 1 point on a share nine times in ten, but another choice of orbitals often changes a share by 10 to 60% of itself, and typically moves a centre by 0.1 eV, or by 0.3 for an early metal's d and 0.7 for a metal's p."}, "notes": ["Our DFT code projects the states on free atoms' orbitals, made orthogonal by Löwdin's method, and our own script averages over energy, so counts and shares are approximate.", "A shell's centre is the mean energy of the middle 80% of its filled states, over all its element's atoms, and its marks are the means around their 10% and 90% points. Its count includes its share of the bonds, so a formally empty shell has one too.", "Energies are from the valence-band top, and states are counted down to −12 eV. A shell may have gaps between its marks, so its centre is a mean and needn't be a level. Weight in a distant band can pull a mark far out, and the centre too.", "The shares of the highest filled and the lowest empty state are means over any states that are degenerate with them. Those within 0.3 eV can differ, since a flatter band nearby can outweigh that state.", "The empty d shell of Ca is projected on for the shares, and not for the counts.", "The d shell of Ca is wide enough to take in part of the neighbours' states, so its weight in the filled states can be too high.", "The remaining notes are on the crystal's structure and ground state.", "The gap in r²SCAN+rVV10 is typically 20 to 30% too narrow, by our tests."], "caution": "Some of these results are doubtful; see the notes after them.", "structure": {"cell": {"a": 5.262, "b": 7.854, "c": 8.13, "alpha": 88.18, "beta": 73.66, "gamma": 78.32}, "sites": [["Ca", "1a", 0, 0, 0], ["H", "2i", 0.2522, 0.0333, 0.4141], ["H", "2i", 0.2896, 0.4723, 0.6553], ["H", "2i", 0.3273, 0.5304, 0.1911], ["S", "2i", 0.0806, 0.3398, 0.26], ["S", "2i", 0.4697, 0.8205, 0.2481], ["O", "2i", 0.0325, 0.754, 0.8418], ["O", "2i", 0.1468, 0.5452, 0.6054], ["O", "2i", 0.2266, 0.464, 0.1349], ["O", "2i", 0.2594, 0.2406, 0.3489], ["O", "2i", 0.2732, 0.1276, 0.7744], ["O", "2i", 0.3482, 0.8738, 0.1101], ["O", "2i", 0.273, 0.9045, 0.4202], ["O", "2i", 0.4896, 0.6325, 0.2758]], "relaxed_in": "r²SCAN+rVV10", "starting_structure": "a calculated one from the Materials Project"}, "values": {"filled_shells": {"H 1s": {"electrons_per_atom": 0.4, "centre_eV": -8.23, "lower_mark_eV": -10.3, "upper_mark_eV": -3.8}, "S 3p": {"electrons_per_atom": 1.3, "centre_eV": -6.21, "lower_mark_eV": -9.0, "upper_mark_eV": -3.3}, "O 2p": {"electrons_per_atom": 4.9, "centre_eV": -2.87, "lower_mark_eV": -7.4, "upper_mark_eV": -0.4}}, "shares_within_0.3_eV_of_the_valence_band_top_percent": {"O 2p": 98, "Ca 3d": 1, "the rest": 1}, "shares_within_0.3_eV_of_the_conduction_band_bottom_percent": {"H 1s": 22, "O 2p": 8, "Ca 3d": 1, "the rest": 68}, "shares_of_the_highest_filled_state_percent": {"O 2p": 99, "the rest": 1}, "shares_of_the_lowest_empty_state_percent": {"H 1s": 22, "O 2p": 6, "Ca 3d": 1, "the rest": 70}}, "ground_state": {"method": "r²SCAN+rVV10", "program": "our DFT code", "energy_above_hull_meV_per_atom": 4, "magnetic_order": "none"}, "notes_on_the_results": {"notes": ["What a shell has below the lowest energy that is counted, as in the 2s bands of N, O and F, is left out, so its count can be short. That limit may run through a band here, so the marks and centres of H 1s may depend on it.", "The rest of the states lies in shells that aren't named, such as most elements' outer s, or in no orbital, as between the atoms. At the conduction-band bottom it is so large that the named shells are a poor description. Most metals' empty p shells aren't projected on, so their neighbours' counts and shares take in part of that weight.", "The remaining notes are on the crystal's structure and ground state.", "Learned potentials relaxed some other structures of this formula and put them higher, and DFT didn't calculate them, so one may still be lower."]}, "run_times": {"this_property": ["Our DFT code, r²SCAN+rVV10 single point with density of states, 2 runs (27 atoms, 80 k-points, 616-point k-mesh for the density of states): 55 to 72 s each on 16 vCPUs (AMD EPYC).", "Of these, the runs added for the analysis of the shells (methods run: r²SCAN+rVV10) used 15 vCPU-minutes.", "Of these, the runs added for the analysis of the band edges (methods run: r²SCAN+rVV10) used 19 vCPU-minutes.", "A calculation may also rest on runs that weren't added for it."]}}